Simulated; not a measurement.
{"formula": "Zr4O5N2", "space_group": "I4cm", "property": "elastic stiffness", "method": {"name": "r²SCAN, from the stresses under strains of about 1% with the atoms relaxed, at 0 K", "program": "dft", "known_error": "In our tests of r²SCAN on semiconductors and insulators without moments, the bulk modulus was typically 6% from the measured one (167 crystals), and the shear modulus 4%, mostly too high (57)."}, "notes": ["The constants are the independent ones, in Voigt's notation, with x along a and y in the plane of a and b.", "The first three moduli are a polycrystal's, as Hill's means of Reuss's and Voigt's bounds, and they give the sound speeds and the Debye temperature. The hydrostatic bulk modulus is a single crystal's, in the limit of zero pressure. The minimum conductivity is Cahill's estimate of what vibrations alone would carry in the same solid fully disordered, at high temperature, and isn't the crystal's.", "An elastically stable crystal can still have unstable vibrations.", "The remaining notes are on the crystal's structure and ground state.", "The gap in r²SCAN is typically 20 to 30% too narrow, by our tests."], "caution": "The crystal's structure or ground state is in some doubt; see the notes after the results.", "values": {"bulk_modulus_GPa": 228, "shear_modulus_GPa": 115, "young_modulus_GPa": 296, "poisson_ratio": 0.28, "elastically_stable": true, "elastic_constants_GPa": {"C11": 439, "C12": 129, "C13": 123, "C33": 426, "C44": 92.5, "C66": 98.4}, "density_g_per_cm3": 5.97, "hydrostatic_bulk_modulus_GPa": 228, "bulk_modulus_bounds_GPa": [228, 228], "shear_modulus_bounds_GPa": [112, 119], "universal_anisotropy_index": 0.3, "bulk_over_shear_modulus": 1.98, "young_moduli_along_x_y_z_GPa": [381, 381, 373], "linear_compressibilities_along_x_y_z_per_TPa": [1.43, 1.43, 1.52], "longitudinal_sound_speed_km_per_s": 7.99, "transverse_sound_speed_km_per_s": 4.39, "mean_sound_speed_km_per_s": 4.9, "debye_temperature_K": 637, "minimum_lattice_thermal_conductivity_W_per_m_K": 1.8}, "structure": {"cell": {"a": 10.21, "c": 10.089}, "sites": [["Zr", "4a", 0, 0, 0], ["Zr", "4b", 0.5, 0, 0.0346], ["Zr", "8c", 0.229, 0.729, 0.0233], ["Zr", "16d", 0.0297, 0.2443, 0.2508], ["O", "8c", 0.122, 0.622, 0.1802], ["O", "16d", 0.1036, 0.137, 0.6262], ["O", "16d", 0.1169, 0.1495, 0.8808], ["N", "8c", 0.1105, 0.6105, 0.8914], ["N", "8c", 0.1365, 0.6365, 0.6127]], "relaxed_in": "r²SCAN", "starting_structure": "a calculated one from the Materials Project"}, "ground_state": {"method": "r²SCAN", "program": "dft", "energy_above_hull_meV_per_atom": 1, "magnetic_order": "none"}, "notes_on_the_results": {"notes": ["The remaining notes are on the crystal's structure and ground state.", "Learned potentials relaxed some other structures of this formula and put them higher, and DFT didn't calculate them, so one may still be lower."]}, "run_times": {"this_property": ["r²SCAN relaxation in a fixed cell for the elastic constants, 5 runs (44 atoms, 32 k-points): from 24 s (4 steps) to 68 s (5 steps) on 16 vCPUs (AMD EPYC), summing to 4.2 min."]}}